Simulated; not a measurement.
{"series": "Atoms on a site of Sn, beside a vacancy on a site of S across the layer, in monolayer SnS", "what_changes": "what is put in", "about": "These values are gathered from the members' own records, and the series may have further members that aren't given here. A pair of members is compared in the methods that have both. The methods disagree on it if two put it in opposite orders, each by more than any stated margin, and it's otherwise too close to tell if one is within that margin. Signs are counted likewise. A percentage is null where the mean size is within the margin. Agreement between methods doesn't show that they're right.", "quantities": [{"quantity": "the neutral defect's formation energy, with every element from its own phase, in eV", "methods_and_checks": ["Plane-wave DFT, of single defects or pairs in free-standing monolayers, in cells of 72 to 252 sites at Γ, with no spin–orbit coupling. Each charge's lowest shape and spin was searched for, and charged cells are corrected to a lone defect. HSE06, r²SCAN+rVV10 and rev-vdW-DF2 are relaxed on their own lattices. The screened hybrid, whose exact exchange follows the sheet's screening, is a single point on HSE06's structure. X_Y is X on a site of Y, v a vacancy, ad an adatom and i an interstitial. The levels missed their lab check, by about 15% of the gap against 12 that were measured on substrates, and ordered those no better than chance. HSE06's type of doping was right in 24 of 26 cases. No formation energy was checked against a measurement."], "members": [{"member": "v_Sn–v_S(across)", "HSE06": 1.78, "r²SCAN+rVV10": 1.93, "rev-vdW-DF2": 1.94}, {"member": "In_Sn–v_S(across)", "note": "At the charge 0, r²SCAN+rVV10 has another shape or spin than HSE06, and rev-vdW-DF2 starts from that.", "HSE06": 2.25, "r²SCAN+rVV10": 2.33, "rev-vdW-DF2": 2.2}], "agreement": {"margin": 0.1, "all methods": {"on_each_member's_sign": {"agree": 2, "disagree": 0}, "on_each_pair's_order": {"agree": 1, "disagree": 0}}, "r²SCAN+rVV10 against HSE06": {"on_each_member's_sign": {"agree": 2, "disagree": 0}, "on_each_pair's_order": {"agree": 1, "disagree": 0}, "mean_difference": 0.115, "mean_absolute_difference_as_percent_of_the_mean_size": 5.7, "mean_absolute_difference_in_changes_between_members_as_percent_of_their_mean_size": 14.9}, "rev-vdW-DF2 against HSE06": {"on_each_member's_sign": {"agree": 2, "disagree": 0}, "on_each_pair's_order": {"agree": 1, "disagree": 0}, "mean_difference": 0.055, "mean_absolute_difference_as_percent_of_the_mean_size": 5.2, "mean_absolute_difference_in_changes_between_members_as_percent_of_their_mean_size": 44.7}}}, {"quantity": "the (+1/0) level, in eV above the middle of each method's own gap", "methods_and_checks": ["Plane-wave DFT, of single defects or pairs in free-standing monolayers, in cells of 72 to 252 sites at Γ, with no spin–orbit coupling. Each charge's lowest shape and spin was searched for, and charged cells are corrected to a lone defect. HSE06, r²SCAN+rVV10 and rev-vdW-DF2 are relaxed on their own lattices. The screened hybrid, whose exact exchange follows the sheet's screening, is a single point on HSE06's structure. X_Y is X on a site of Y, v a vacancy, ad an adatom and i an interstitial. The levels missed their lab check, by about 15% of the gap against 12 that were measured on substrates, and ordered those no better than chance. HSE06's type of doping was right in 24 of 26 cases. No formation energy was checked against a measurement."], "members": [{"member": "v_Sn–v_S(across)", "note": "HSE06's gap is 2.23 eV. In HSE06 the charge +1 is never the lowest (negative U).", "HSE06": -0.96, "screened hybrid": -0.98, "r²SCAN+rVV10": -1.02}, {"member": "In_Sn–v_S(across)", "note": "HSE06's gap is 2.23 eV. At the charge 0, r²SCAN+rVV10 has another shape or spin than HSE06, and rev-vdW-DF2 starts from that.", "HSE06": 0.39, "screened hybrid": 0.33, "r²SCAN+rVV10": 0.31, "rev-vdW-DF2": 0.34}], "agreement": {"margin": 0.1, "all methods": {"on_each_member's_sign": {"agree": 2, "disagree": 0}, "on_each_pair's_order": {"agree": 1, "disagree": 0}}, "screened hybrid against HSE06": {"on_each_member's_sign": {"agree": 2, "disagree": 0}, "on_each_pair's_order": {"agree": 1, "disagree": 0}, "mean_difference": -0.04, "mean_absolute_difference_as_percent_of_the_mean_size": 5.9, "mean_absolute_difference_in_changes_between_members_as_percent_of_their_mean_size": 3.0}, "r²SCAN+rVV10 against HSE06": {"on_each_member's_sign": {"agree": 2, "disagree": 0}, "on_each_pair's_order": {"agree": 1, "disagree": 0}, "mean_difference": -0.07, "mean_absolute_difference_as_percent_of_the_mean_size": 10.4, "mean_absolute_difference_in_changes_between_members_as_percent_of_their_mean_size": 1.5}}}, {"quantity": "the (0/-1) level, in eV above the middle of each method's own gap", "methods_and_checks": ["Plane-wave DFT, of single defects or pairs in free-standing monolayers, in cells of 72 to 252 sites at Γ, with no spin–orbit coupling. Each charge's lowest shape and spin was searched for, and charged cells are corrected to a lone defect. HSE06, r²SCAN+rVV10 and rev-vdW-DF2 are relaxed on their own lattices. The screened hybrid, whose exact exchange follows the sheet's screening, is a single point on HSE06's structure. X_Y is X on a site of Y, v a vacancy, ad an adatom and i an interstitial. The levels missed their lab check, by about 15% of the gap against 12 that were measured on substrates, and ordered those no better than chance. HSE06's type of doping was right in 24 of 26 cases. No formation energy was checked against a measurement."], "members": [{"member": "v_Sn–v_S(across)", "note": "HSE06's gap is 2.23 eV.", "HSE06": 0.72, "screened hybrid": 0.57, "r²SCAN+rVV10": 0.63, "rev-vdW-DF2": 0.73}, {"member": "In_Sn–v_S(across)", "note": "HSE06's gap is 2.23 eV. At the charge 0, r²SCAN+rVV10 has another shape or spin than HSE06, and rev-vdW-DF2 starts from that.", "HSE06": 0.46, "screened hybrid": 0.46, "r²SCAN+rVV10": 0.36, "rev-vdW-DF2": 0.32}], "agreement": {"margin": 0.1, "all methods": {"on_each_member's_sign": {"agree": 2, "disagree": 0}, "on_each_pair's_order": {"agree": 1, "disagree": 0}}, "screened hybrid against HSE06": {"on_each_member's_sign": {"agree": 2, "disagree": 0}, "on_each_pair's_order": {"agree": 1, "disagree": 0}, "mean_difference": -0.075, "mean_absolute_difference_as_percent_of_the_mean_size": 12.7, "mean_absolute_difference_in_changes_between_members_as_percent_of_their_mean_size": 57.7}, "r²SCAN+rVV10 against HSE06": {"on_each_member's_sign": {"agree": 2, "disagree": 0}, "on_each_pair's_order": {"agree": 1, "disagree": 0}, "mean_difference": -0.095, "mean_absolute_difference_as_percent_of_the_mean_size": 16.1, "mean_absolute_difference_in_changes_between_members_as_percent_of_their_mean_size": 3.8}, "rev-vdW-DF2 against HSE06": {"on_each_member's_sign": {"agree": 2, "disagree": 0}, "on_each_pair's_order": {"agree": 1, "disagree": 0}, "mean_difference": -0.065, "mean_absolute_difference_as_percent_of_the_mean_size": 12.7, "mean_absolute_difference_in_changes_between_members_as_percent_of_their_mean_size": 57.7}}}]}